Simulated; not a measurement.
{"formula": "Ca2Ir3Si5", "space_group": "C2/c", "property": "optical response and colour of a metal", "method": {"name": "r²SCAN", "program": "dft", "known_error": "In our tests on 21 metals, its reflectance near 633 nm missed the measured one by 4 percentage points in the median, but by 19 to 28 in copper, TiN and AuAl₂, and in an earlier test by 38 in VN."}, "notes": ["The spectrum is that of independent particles, without local fields or spin–orbit coupling. The free electrons' damping isn't calculated, but taken as 0.1 eV. The transitions between bands are smeared by 0.1 eV, and their lifetimes, which would smooth peaks and dips, are left out.", "A reflectance is a flat surface's at normal incidence, and the colour is that of its mirror reflection in daylight. They and ε are means over polarisations. The film is free-standing and has that mean ε, and the sunlight is AM1.5G. The sphere is far smaller than the wavelength, and a value for a range is a mean over photon energy.", "The lowest plasmon is taken as the first energy at which ε₁ rises through zero with an ε₂ under 2, or under 5 if that zero is sharp. The strongest peak of energy loss can lie far higher. Over 8 eV ε₁ often grazes zero, so the plasmon can be many eV wide, and another zero could have counted. Its energy hasn't been tested against measurement."], "structure": {"cell": {"a": 11.072, "b": 11.917, "c": 5.697, "beta": 118.36}, "sites": [["Ca", "8f", 0.2324, 0.1342, 0.2415], ["Ir", "4e", 0, 0.504, 0.25], ["Ir", "8f", 0.101, 0.1408, 0.6275], ["Si", "4e", 0, 0.0106, 0.25], ["Si", "4e", 0, 0.2747, 0.25], ["Si", "4e", 0, 0.7103, 0.25], ["Si", "8f", 0.1628, 0.3983, 0.1654]], "relaxed_in": "r²SCAN", "starting_structure": "a calculated one from the Alexandria database"}, "values": {"unscreened_plasma_energy_of_free_electrons_eV": 2.28, "least_unscreened_plasma_energy_over_polarisations_eV": 1.78, "polarisation_of_plasmon_and_onset": "in the direction in which the crystal conducts best", "lowest_plasmon_eV": 18.78, "interband_onset_eV": null, "reflectance_percent": {"450 nm": 38, "550 nm": 42, "633 nm": 48, "650 nm": 48}, "permittivity_at_633_nm": {"ε1": 2.2, "ε2": 16}, "interband_ε2": {"0.5 eV": 42, "0.75 eV": 38, "1 eV": 29, "1.25 eV": 25, "1.5 eV": 19, "2 eV": 15, "3 eV": 10, "5 eV": 11}, "colour_CIELAB": {"L*": 72, "a*": 3, "b*": 6, "C*": 7}, "sunlight_absorbed_by_an_opaque_piece_percent": 51, "daylight_through_a_10_nm_film_percent": 34, "width_of_hyperbolic_range_eV": 0.0, "absorption_of_a_small_sphere_in_water_um2_per_um3": {"400 to 700 nm": 16, "700 to 1350 nm": 6.0}, "mean_interband_ε2_from_800_to_2500_nm": 30}, "ground_state": {"method": "r²SCAN", "program": "dft", "energy_above_hull_meV_per_atom": 0, "magnetic_order": "none"}, "notes_on_the_results": {"notes": ["The free electrons' plasma energy is 2.28 eV (2.7 at 58° from c, 2.3 at 29° from a and 1.8 along b). The plasmon is given for light polarised in the direction in which the crystal conducts best. That polarisation's ε₁ first rises through zero at 0.61 eV, but with an ε₂ of 38 that is too damped to count as a plasmon. The lowest zero that is sharp, or has little loss, is the plasmon at 18.78 eV.", "For light polarised in the direction in which the crystal conducts best, the ε₂ of the transitions between bands is already over 1 at 0.3 eV, the lowest energy that is looked at, so no onset is given. A clear window, in which it stays under 1 just above the plasmon, is looked for only where the plasmon lies under 5 eV.", "At 633 nm, depending on the polarisation, the reflectance runs from 47 to 49%, a contrast of 2 points.", "The absorption of a small sphere of it in water has no strong, clear peak between 0.5 and 5 eV, but rises to 41 μm² per μm³ by 5 eV. The sphere's plasmon needs ε₁ near −3.5 and a small ε₂.", "From 5.86 eV to 7.28 eV, ε₁ is negative for one polarisation and positive for another, and that is the widest of several such stretches. But to count as hyperbolic it has to be larger in size than ε₂ in both, and no such range is 0.05 eV wide. Within that stretch it comes nearest at 6.72 eV, where ε is −1.6 + 7.8i along b and 0.81 + 7.5i along c."]}, "run_times": {"this_property": ["r²SCAN single point with independent-particle optics (20 atoms, 192 k-points, 96-point k-mesh for the optics, 241 bands, k·p interpolation between the k-points): 86 s on 16 vCPUs (AMD EPYC)."]}}